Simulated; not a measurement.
{"formula": "Pt12Ga3Sb", "space_group": "P4/mmm", "property": "optical response and colour of a metal", "method": {"name": "r²SCAN", "program": "dft", "known_error": "In our tests on 21 metals, its reflectance near 633 nm missed the measured one by 4 percentage points in the median, but by 19 to 28 in copper, TiN and AuAl₂, and in an earlier test by 38 in VN."}, "notes": ["The spectrum is that of independent particles, without local fields or spin–orbit coupling. The free electrons' damping isn't calculated, but taken as 0.1 eV. The transitions between bands are smeared by 0.1 eV, and their lifetimes, which would smooth peaks and dips, are left out.", "A reflectance is a flat surface's at normal incidence, and the colour is that of its mirror reflection in daylight. They and ε are means over polarisations. The film is free-standing and has that mean ε, and the sunlight is AM1.5G. The sphere is far smaller than the wavelength, and a value for a range is a mean over photon energy.", "The lowest plasmon is taken as the first energy at which ε₁ rises through zero with an ε₂ under 2, or under 5 if that zero is sharp. The strongest peak of energy loss can lie far higher. Over 8 eV ε₁ often grazes zero, so the plasmon can be many eV wide, and another zero could have counted. Its energy hasn't been tested against measurement."], "structure": {"cell": {"a": 3.942, "c": 15.794}, "sites": [["Pt", "1a", 0, 0, 0], ["Pt", "1b", 0, 0, 0.5], ["Pt", "2g", 0, 0, 0.246], ["Pt", "4i", 0, 0.5, 0.1224], ["Pt", "4i", 0, 0.5, 0.3678], ["Ga", "1c", 0.5, 0.5, 0], ["Ga", "2h", 0.5, 0.5, 0.2402], ["Sb", "1d", 0.5, 0.5, 0.5]], "relaxed_in": "r²SCAN", "starting_structure": "a calculated one from the Alexandria database"}, "values": {"unscreened_plasma_energy_of_free_electrons_eV": 2.32, "least_unscreened_plasma_energy_over_polarisations_eV": 1.44, "polarisation_of_plasmon_and_onset": "across c", "lowest_plasmon_eV": 23.54, "interband_onset_eV": null, "reflectance_percent": {"450 nm": 62, "550 nm": 61, "633 nm": 62, "650 nm": 62}, "permittivity_at_633_nm": {"ε1": 11, "ε2": 41}, "interband_ε2": {"0.5 eV": 24, "0.75 eV": 17, "1 eV": 21, "1.25 eV": 29, "1.5 eV": 35, "2 eV": 40, "3 eV": 22, "5 eV": 8.1}, "colour_CIELAB": {"L*": 83, "a*": 0, "b*": 0, "C*": 0}, "sunlight_absorbed_by_an_opaque_piece_percent": 41, "daylight_through_a_10_nm_film_percent": 10, "width_of_hyperbolic_range_eV": 0.0, "absorption_of_a_small_sphere_in_water_um2_per_um3": {"400 to 700 nm": 8.4, "700 to 1350 nm": 2.1}, "mean_interband_ε2_from_800_to_2500_nm": 24}, "ground_state": {"method": "r²SCAN", "program": "dft", "energy_above_hull_meV_per_atom": 23, "magnetic_order": "none"}, "notes_on_the_results": {"notes": ["The free electrons' plasma energy is 2.32 eV (2.7 across c and 1.4 along c). The plasmon is given for light polarised across c, where the crystal conducts best. That polarisation's ε₁ first rises through zero at 0.47 eV, but with an ε₂ of 27 that is too damped to count as a plasmon. The lowest zero that is sharp, or has little loss, is the plasmon at 23.54 eV.", "Up to 8 eV, the mean ε₂ of the transitions between bands has a local peak of 43 at 1.9 eV. For light polarised across c, the ε₂ of the transitions between bands is already over 1 at 0.3 eV, the lowest energy that is looked at, so no onset is given. A clear window, in which it stays under 1 just above the plasmon, is looked for only where the plasmon lies under 5 eV.", "The absorption of a small sphere of it in water has no strong, clear peak between 0.5 and 5 eV, but rises to 62 μm² per μm³ by 5 eV. The sphere's plasmon needs ε₁ near −3.5 and a small ε₂.", "From 6.78 eV to 6.95 eV, ε₁ is negative for one polarisation and positive for another, and that is the widest of several such stretches. But to count as hyperbolic it has to be larger in size than ε₂ in both, and no such range is 0.05 eV wide. Within that stretch it comes nearest at 6.93 eV, where ε is −0.08 + 7.0i across c and 0.12 + 7.4i along c."]}, "run_times": {"this_property": ["r²SCAN single point with independent-particle optics (16 atoms, 256 k-points, 128-point k-mesh for the optics, 272 bands, k·p interpolation between the k-points): 5.0 min on 4 vCPUs (Intel Xeon Platinum 8375C)."]}}